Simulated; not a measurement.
{"series": "Ions by the loss of O from TiOBrₙ, in the gas", "what_changes": "the number of Br ligands, n", "about": "These values are gathered from the members' own records, and the series may have further members that aren't given here. A pair of members is compared in the methods that have both. The methods disagree on it if two put it in opposite orders, each by more than any stated margin, and it's otherwise too close to tell if one is within that margin. Signs are counted likewise. A percentage is null where the mean size is within the margin. Agreement between methods doesn't show that they're right.", "quantities": [{"quantity": "the threshold at 0 K of dissociative attachment, with the electron on what is lost, in eV", "methods_and_checks": ["A threshold is the least energy that an electron has to bring for the parts at rest, with no barrier or resonance calculated, and a negative one means that the step gives out energy. Single points in PySCF, in a triple-zeta basis with diffuse functions (quadruple zeta for CCSD(T)), on ωB97X-D3(BJ) structures, with a shared spin–orbit shift and, unless the value is vertical, zero-point energy. A member may never have been made. Each ion has the lowest form that any start reached. Other isomers weren't searched for, and may lie lower. Thresholds of attachment aren't checked against measurements."], "members": [{"member": "e⁻ + TiO → Ti + O⁻", "note": "The methods disagree on the spin of Ti: the quintet is lower in r²SCAN-D4, by up to 0.37 eV. The relaxed Ti is taken as the triplet in every method. ωB97M-V is 0.39 eV from CCSD(T) for this value, so the main value is unsure. Its own record has more doubts.", "ωB97M-V": 5.03, "PBE0-D3(BJ)": 5.55, "r²SCAN-D4": 6.17, "B2GP-PLYP-D3(BJ)": 5.48, "CCSD(T)": 5.43}, {"member": "e⁻ + TiOBr → TiBr + O⁻", "note": "ωB97M-V is 0.43 eV from CCSD(T) for this value, so the main value is unsure. CCSD(T) is unsure, since its triples move it by 0.64 eV for this value.", "ωB97M-V": 5.44, "PBE0-D3(BJ)": 5.41, "r²SCAN-D4": 5.59, "B2GP-PLYP-D3(BJ)": 5.82, "CCSD(T)": 5.87}, {"member": "e⁻ + TiOBr2 → TiBr2 + O⁻", "note": "ωB97M-V is 0.68 eV from CCSD(T) for this value, so the main value is unsure. CCSD(T) is unsure, since its triples move it by 0.97 eV for this value.", "ωB97M-V": 4.75, "PBE0-D3(BJ)": 4.91, "r²SCAN-D4": 5.34, "B2GP-PLYP-D3(BJ)": 5.47, "CCSD(T)": 5.43}], "agreement": {"margin": 0.05, "all methods": {"on_each_member's_sign": {"agree": 3, "disagree": 0}, "on_each_pair's_order": {"agree": 1, "disagree": 1, "too_close_to_tell": 1}}, "PBE0-D3(BJ) against ωB97M-V": {"on_each_member's_sign": {"agree": 3, "disagree": 0}, "on_each_pair's_order": {"agree": 2, "disagree": 1}, "mean_difference": 0.217, "mean_absolute_difference_as_percent_of_the_mean_size": 4.7, "mean_absolute_difference_in_changes_between_members_as_percent_of_their_mean_size": 79.7}, "r²SCAN-D4 against ωB97M-V": {"on_each_member's_sign": {"agree": 3, "disagree": 0}, "on_each_pair's_order": {"agree": 2, "disagree": 1}, "mean_difference": 0.627, "mean_absolute_difference_as_percent_of_the_mean_size": 12.4, "mean_absolute_difference_in_changes_between_members_as_percent_of_their_mean_size": 143.5}, "B2GP-PLYP-D3(BJ) against ωB97M-V": {"on_each_member's_sign": {"agree": 3, "disagree": 0}, "on_each_pair's_order": {"agree": 2, "disagree": 0, "too_close_to_tell": 1}, "mean_difference": 0.517, "mean_absolute_difference_as_percent_of_the_mean_size": 10.2, "mean_absolute_difference_in_changes_between_members_as_percent_of_their_mean_size": 49.3}, "CCSD(T) against ωB97M-V": {"on_each_member's_sign": {"agree": 3, "disagree": 0}, "on_each_pair's_order": {"agree": 2, "disagree": 0, "too_close_to_tell": 1}, "mean_difference": 0.503, "mean_absolute_difference_as_percent_of_the_mean_size": 9.9, "mean_absolute_difference_in_changes_between_members_as_percent_of_their_mean_size": 40.6}}}, {"quantity": "the threshold at 0 K of dissociative ionisation, in eV", "methods_and_checks": ["A threshold is the least energy that an electron has to bring for the parts at rest, with no barrier or resonance calculated, and a negative one means that the step gives out energy. Single points in PySCF, in a triple-zeta basis with diffuse functions (quadruple zeta for CCSD(T)), on ωB97X-D3(BJ) structures, with a shared spin–orbit shift and, unless the value is vertical, zero-point energy. A member may never have been made. Each ion has the lowest form that any start reached. Other isomers weren't searched for, and may lie lower. The check that follows covers only the members that are marked as within it. On 16 measured thresholds of dissociative ionisation (of halomethanes, three hydrides and three carbonyls), ωB97M-V is off by a mean of 0.25 eV (2.1%), which passes the limit of 3% that was set beforehand, as do its trends."], "members": [{"member": "e⁻ + TiO → Ti⁺ + O + 2 e⁻", "note": "ωB97M-V is 0.80 eV from CCSD(T) for this value, so the main value is unsure. CCSD(T) is unsure, since its triples move it by 0.90 eV for this value.", "ωB97M-V": 13.1, "PBE0-D3(BJ)": 13.34, "r²SCAN-D4": 13.77, "B2GP-PLYP-D3(BJ)": 13.67, "CCSD(T)": 13.9}, {"member": "e⁻ + TiOBr → TiBr⁺ + O + 2 e⁻", "note": "ωB97M-V is 0.44 eV from CCSD(T) for this value, so the main value is unsure. CCSD(T) is unsure, since its triples move it by 0.80 eV for this value. Its own record has more doubts.", "ωB97M-V": 13.81, "PBE0-D3(BJ)": 13.8, "r²SCAN-D4": 14.12, "B2GP-PLYP-D3(BJ)": 14.13, "CCSD(T)": 14.25}, {"member": "e⁻ + TiOBr2 → TiBr2⁺ + O + 2 e⁻", "note": "ωB97M-V is 0.49 eV from CCSD(T) for this value, so the main value is unsure. CCSD(T) is unsure, since its triples move it by 0.73 eV for this value.", "ωB97M-V": 14.33, "PBE0-D3(BJ)": 14.24, "r²SCAN-D4": 14.63, "B2GP-PLYP-D3(BJ)": 14.81, "CCSD(T)": 14.82}], "agreement": {"margin": 0.05, "all methods": {"on_each_member's_sign": {"agree": 3, "disagree": 0}, "on_each_pair's_order": {"agree": 3, "disagree": 0}}, "PBE0-D3(BJ) against ωB97M-V": {"on_each_member's_sign": {"agree": 3, "disagree": 0}, "on_each_pair's_order": {"agree": 3, "disagree": 0}, "mean_difference": 0.0467, "mean_absolute_difference_as_percent_of_the_mean_size": 0.8, "mean_absolute_difference_in_changes_between_members_as_percent_of_their_mean_size": 26.8}, "r²SCAN-D4 against ωB97M-V": {"on_each_member's_sign": {"agree": 3, "disagree": 0}, "on_each_pair's_order": {"agree": 3, "disagree": 0}, "mean_difference": 0.427, "mean_absolute_difference_as_percent_of_the_mean_size": 3.1, "mean_absolute_difference_in_changes_between_members_as_percent_of_their_mean_size": 30.1}, "B2GP-PLYP-D3(BJ) against ωB97M-V": {"on_each_member's_sign": {"agree": 3, "disagree": 0}, "on_each_pair's_order": {"agree": 3, "disagree": 0}, "mean_difference": 0.457, "mean_absolute_difference_as_percent_of_the_mean_size": 3.3, "mean_absolute_difference_in_changes_between_members_as_percent_of_their_mean_size": 20.3}, "CCSD(T) against ωB97M-V": {"on_each_member's_sign": {"agree": 3, "disagree": 0}, "on_each_pair's_order": {"agree": 3, "disagree": 0}, "mean_difference": 0.577, "mean_absolute_difference_as_percent_of_the_mean_size": 4.2, "mean_absolute_difference_in_changes_between_members_as_percent_of_their_mean_size": 29.3}}}, {"quantity": "the threshold at 0 K of dissociative attachment, with the electron on what remains, in eV", "methods_and_checks": ["A threshold is the least energy that an electron has to bring for the parts at rest, with no barrier or resonance calculated, and a negative one means that the step gives out energy. Single points in PySCF, in a triple-zeta basis with diffuse functions (quadruple zeta for CCSD(T)), on ωB97X-D3(BJ) structures, with a shared spin–orbit shift and, unless the value is vertical, zero-point energy. A member may never have been made. Each ion has the lowest form that any start reached. Other isomers weren't searched for, and may lie lower. Thresholds of attachment aren't checked against measurements."], "members": [{"member": "e⁻ + TiO → Ti⁻ + O", "note": "ωB97M-V is 0.47 eV from CCSD(T) for this value, so the main value is unsure. CCSD(T) is unsure, since its triples move it by 0.63 eV for this value.", "ωB97M-V": 6.45, "PBE0-D3(BJ)": 6.53, "r²SCAN-D4": 6.83, "B2GP-PLYP-D3(BJ)": 6.97, "CCSD(T)": 6.92}, {"member": "e⁻ + TiOBr → TiBr⁻ + O", "note": "CCSD(T) is unsure, since its triples move it by 0.71 eV for this value.", "ωB97M-V": 5.68, "PBE0-D3(BJ)": 5.74, "r²SCAN-D4": 6.15, "B2GP-PLYP-D3(BJ)": 6.0, "CCSD(T)": 5.91}, {"member": "e⁻ + TiOBr2 → TiBr2⁻ + O", "note": "The methods disagree on the spin of TiBr2⁻: in CCSD(T) the doublet, at the neutral's structure, is 0.09 eV below the relaxed quartet that is given, in electronic energy. The methods disagree on the spin of TiBr2⁻: the doublet is lower in ωB97M-V, by up to 0.08 eV. The relaxed TiBr2⁻ is taken as the quartet in every method. ωB97M-V is 0.70 eV from CCSD(T) for this value, so the main value is unsure. Its own record has more doubts.", "ωB97M-V": 4.81, "PBE0-D3(BJ)": 4.78, "r²SCAN-D4": 5.29, "B2GP-PLYP-D3(BJ)": 5.49, "CCSD(T)": 5.51}], "agreement": {"margin": 0.05, "all methods": {"on_each_member's_sign": {"agree": 3, "disagree": 0}, "on_each_pair's_order": {"agree": 3, "disagree": 0}}, "PBE0-D3(BJ) against ωB97M-V": {"on_each_member's_sign": {"agree": 3, "disagree": 0}, "on_each_pair's_order": {"agree": 3, "disagree": 0}, "mean_difference": 0.0367, "mean_absolute_difference_as_percent_of_the_mean_size": 1.0, "mean_absolute_difference_in_changes_between_members_as_percent_of_their_mean_size": 6.7}, "r²SCAN-D4 against ωB97M-V": {"on_each_member's_sign": {"agree": 3, "disagree": 0}, "on_each_pair's_order": {"agree": 3, "disagree": 0}, "mean_difference": 0.443, "mean_absolute_difference_as_percent_of_the_mean_size": 7.9, "mean_absolute_difference_in_changes_between_members_as_percent_of_their_mean_size": 6.1}, "B2GP-PLYP-D3(BJ) against ωB97M-V": {"on_each_member's_sign": {"agree": 3, "disagree": 0}, "on_each_pair's_order": {"agree": 3, "disagree": 0}, "mean_difference": 0.507, "mean_absolute_difference_as_percent_of_the_mean_size": 9.0, "mean_absolute_difference_in_changes_between_members_as_percent_of_their_mean_size": 22.0}, "CCSD(T) against ωB97M-V": {"on_each_member's_sign": {"agree": 3, "disagree": 0}, "on_each_pair's_order": {"agree": 3, "disagree": 0}, "mean_difference": 0.467, "mean_absolute_difference_as_percent_of_the_mean_size": 8.3, "mean_absolute_difference_in_changes_between_members_as_percent_of_their_mean_size": 28.7}}}]}